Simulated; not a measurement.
{"formula": "YRh3B2", "space_group": "P6/mmm", "property": "surface energy and work function", "of": {"face": "(1 0 -1 0)", "terminations": ["YRh, with B at 1.56 Å beneath it as cut", "B, with 2 Rh at 0.78 Å beneath it as cut"]}, "method": {"name": "r²SCAN on a slab", "program": "dft", "known_error": "In our r²SCAN tests, work functions were 0.2 eV too low on average and up to 0.7 (37 faces of 16 crystals), and five elements' mean surface energies within 21% of measurement; compounds' are untested."}, "notes": ["The surface stress is rough: in our test on one face of a metal, it went from 0.8 to 1.9 N/m with the mesh and the thickness.", "The cut breaks 23.8 Y–Rh (3.11 Å), 17.9 Y–B (3.11 Å), 11.9 Rh–B (2.20 Å) and 11.9 Rh–Rh (2.70 Å) bonds per nm², for the two new faces together.", "The slab's two sides differ, so its energy and stress are their means, and any pair of numbers is in the order of the terminations.", "The slab is bare and stoichiometric. A learned potential (PET-OMat) chose its cut and starting positions, from which r²SCAN relaxed it, with its middle held. A reconstruction may have been missed, and no other thickness was tried."], "structure": {"cell": {"a": 5.394, "c": 3.114}, "sites": [["Y", "1a", 0, 0, 0], ["Rh", "3g", 0.5, 0, 0.5], ["B", "2c", "1/3", "2/3", 0]], "relaxed_in": "r²SCAN", "starting_structure": "a calculated one from the Materials Project", "slab": {"atoms": 18, "thickness_A": 14.0, "surface_cell": {"a": 3.11, "b": 5.39, "gamma": 90.0}}}, "values": {"mean_surface_energy_J_per_m2": 2.14, "work_function_eV": [4.29, 5.27], "mean_tensile_surface_stress_averaged_over_directions_N_per_m": 0.8, "outer_atoms_move_out_from_slab_middle_A": [{"Y": -0.26, "Rh": 0.05}, {"B": -0.47}]}, "ground_state": {"method": "r²SCAN", "program": "dft", "energy_above_hull_meV_per_atom": 2, "magnetic_order": "none"}, "run_times": {"this_property": ["The learned potential PET-OMat, first guess at the structure, which DFT may not use (6 atoms): 9 s on 4 vCPUs (AMD EPYC).", "The learned potential PET-OMat, screening and relaxations of candidate slabs, 3 runs (at most 112 atoms): from 41 s (1 face) to 4.0 min (11 faces) on 16 vCPUs (AMD EPYC), summing to 6.1 min.", "r²SCAN relaxation in a fixed cell, 6 runs (cell with vacuum): from 13 s (18 atoms, 84 k-points, 4 steps) to 92 s (36 atoms, 36 k-points, 6 steps) on 16 vCPUs, summing to 5.6 min.", "r²SCAN single point, 8 runs: from 12 s (12 atoms, 1,386 k-points) to 86 s (60 atoms, 66 k-points, cell with vacuum) on 16 vCPUs (AMD EPYC), summing to 6.3 min.", "r²SCAN single point, 2 runs (6 atoms): 41 s (2,592 k-points) and 43 s (2,772 k-points) on 4 vCPUs (Intel Xeon).", "Together these used 4.9 vCPU-hours.", "These runs were for 6 cuts of its faces together."]}}